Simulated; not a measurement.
{"formula": "CdZn4S5", "space_group": "P3m1", "property": "quasiparticle band gap", "method": {"name": "G₀W₀ from r²SCAN, without phonons or spin–orbit coupling, but for the values that name the coupling", "program": "dft", "known_error": "In our tests on 44 semiconductors without heavy atoms, none an oxide, G₀W₀ from r²SCAN missed the measured band gap by 0.15 eV on average, and was more often too wide."}, "notes": ["For the gap with spin–orbit coupling, each band edge is moved as the coupling moves it in r²SCAN.", "The DFT code gives the quasiparticle levels, and our own scripts extrapolate them in plane waves and k-points and interpolate them onto a denser mesh of k-points."], "structure": {"cell": {"a": 3.864, "c": 31.972}, "sites": [["Cd", "1a", 0, 0, 0], ["Cd", "1a", 0, 0, 0.2094], ["Zn", "1a", 0, 0, 0.4092], ["Zn", "1a", 0, 0, 0.6029], ["Zn", "1a", 0, 0, 0.7966], ["Zn", "1b", "1/3", "2/3", 0.1027], ["Zn", "1b", "1/3", "2/3", 0.3123], ["Zn", "1b", "1/3", "2/3", 0.506], ["Zn", "1b", "1/3", "2/3", 0.6998], ["Zn", "1b", "1/3", "2/3", 0.8932], ["S", "1a", 0, 0, 0.0791], ["S", "1a", 0, 0, 0.2885], ["S", "1a", 0, 0, 0.4822], ["S", "1a", 0, 0, 0.676], ["S", "1a", 0, 0, 0.8697], ["S", "1b", "1/3", "2/3", 0.1754], ["S", "1b", "1/3", "2/3", 0.3854], ["S", "1b", "1/3", "2/3", 0.5791], ["S", "1b", "1/3", "2/3", 0.7728], ["S", "1b", "1/3", "2/3", 0.9659]], "relaxed_in": "r²SCAN", "starting_structure": "a calculated one from the Materials Project"}, "values": {"band_gap_eV": 2.84, "gap_type": "direct", "valence_top_at": "Γ", "conduction_bottom_at": "Γ", "least_direct_gap_eV": 2.84, "numerical_error_eV": 0.06, "quasiparticle_weight_at_valence_top": 0.78, "quasiparticle_weight_at_conduction_bottom": 0.81, "gap_between_the_same_states_in_r²SCAN_eV": 1.97, "gap_between_the_same_states_with_bare_exchange_eV": 8.6, "band_gap_with_spin_orbit_eV": 2.82, "least_direct_gap_with_spin_orbit_eV": 2.82}, "measured": ["Measured on Zn4CdS5 (alloy, F-43m): band gap 3.25 eV (film, 190 nm, optical absorption)."], "ground_state": {"method": "r²SCAN", "program": "dft", "energy_above_hull_meV_per_atom": 23, "band_gap_eV": 1.97, "magnetic_order": "none"}, "notes_on_the_results": {"notes": ["On 50 k-points, with the screening and the empty bands cut off at 100 eV, G₀W₀'s gap is an unconverged 2.72 eV. Extrapolating the mesh, from 16 and 50 points, changes that by +0.01 eV. Extrapolating the basis, by runs with harder PAW files and cutoffs of up to 260 eV on a coarser mesh, and by a remainder that is fitted to higher cutoffs in small cells, changes it by +0.11 eV. The numerical error is about ±0.06 eV, mostly from the basis.", "Spin–orbit coupling changes r²SCAN's gap by under 0.02 eV."]}, "run_times": {"this_property": ["G₀W₀@r²SCAN quasiparticle energies with their ground state (20 atoms, 9 k-points, 1,037 bands, 100 eV screening cutoff): 83 s on 4 vCPUs (AMD EPYC).", "G₀W₀@r²SCAN quasiparticle energies with their ground state (20 atoms, 16 k-points, 1,037 bands, 100 eV screening cutoff): 45 s on 16 vCPUs (AMD EPYC).", "G₀W₀@r²SCAN quasiparticle energies with their ground state (20 atoms, 50 k-points, 1,037 bands, 100 eV screening cutoff): 2.4 min on 60 vCPUs (Intel Xeon).", "G₀W₀@r²SCAN quasiparticle energies with their ground state, 2 runs (20 atoms, 4 k-points): 21 s (1,037 bands, 100 eV screening cutoff) and 33 s (1,140 bands, 105 eV screening cutoff) on 4 vCPUs (AMD EPYC).", "G₀W₀@r²SCAN quasiparticle energies with their ground state (20 atoms, 4 k-points, 2,119 bands, 165 eV screening cutoff): 29 s on 16 vCPUs (AMD EPYC).", "G₀W₀@r²SCAN quasiparticle energies with their ground state (20 atoms, 4 k-points, 4,065 bands, 260 eV screening cutoff): 63 s on 60 vCPUs (AMD EPYC).", "r²SCAN single point with band energies (20 atoms, 36 k-points, bands at 2 k-points): 20 s on 4 vCPUs (Intel Xeon Platinum 8488C).", "r²SCAN single point with band energies (20 atoms, 36 k-points, bands at 8 k-points): 17 s on 4 vCPUs (Intel Xeon).", "r²SCAN+SOC single point with band energies (20 atoms, 36 k-points, with a search for the band edges over many further k-points): 22 s on 16 vCPUs (AMD EPYC).", "Together these used 4.0 vCPU-hours."]}}